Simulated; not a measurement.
{"material": "amorphous SiO₂/largely crystalline HfO₂ with an oxide layer of 50% Dy and 50% Ta", "family": "dipole layers between amorphous silica and largely crystalline hafnia", "design": {"dopant": "Ta", "codopant": "Dy", "share": 50}, "added_cations_1e14_per_cm2": {"Dy": 3.63, "Ta": 3.63}, "method": "Learned potentials made this structure. NEP89 quenched the two films, and PET-MAD relaxed them, and then, with every mass set to 25 u, melted the middle of the stack at 5000 K, held it at 3200 K for 4.5 ps, cooled it to 1400 K in 9 ps and then to 100 K, and relaxed it. r²SCAN in our DFT code at 500 eV (PAW, Γ point, dipole correction) then relaxed it for up to 12 steps, towards 0.12 eV/Å. Atoms tagged 0 stayed where the potentials put them, and those tagged 2 moved as one body. The undoped stacks' and crystalline oxides' values were calculated beforehand in our DFT code, with the same PAW files. A threshold shift is the vacuum step of a blank, which is the same stack with a layer of HfO₂, less this stack's. The learned potential is poor for open 4f shells, so it melted Y in place of Dy, and only the DFT relaxation tells the two apart. There Dy is trivalent, with its 4f electrons held in the core, so their levels are left out of the gap.", "check_against_measurements": "This method missed its check: for six elements, differences between mean shifts were 0.32 V off, where 0.25 was allowed and predicting no change gives 0.44. That supports a large change's direction, and not its size. The other quantities are unchecked. Measured with Dy alone, in other stacks: about −0.25 V from a 1 nm cap, of which an unknown share reached the interface (Van Elshocht et al., Journal of Vacuum Science and Technology B 27, 209, 2009).", "limits": "There is no silicon channel, gate metal or fixed charge, and the layer was put at the interface by hand. The potentials have no explicit long-range electrostatics. PET-MAD's energies favour large dipoles more than r²SCAN's do, so it probably exaggerates differences between layers. The slab's free faces can set its gap. The melt's height is fixed by an assumed volume for each oxide, which the added thickness mostly repeats.", "note": "This is one small glass. Its step scatters from glass to glass by 0.6 to 1.2 V, depending on the layer, so only the mean of many is a prediction. A state's shares are as our DFT code divides it among the atoms, and another division would give other shares.", "caution": "Some of these results are doubtful; see the notes after them.", "zero_of_the_shifts": "The blank only adds HfO₂ to HfO₂, which should shift nothing, yet its vacuum step lies 0.26 ± 0.05 V from that of the stack with no layer, for an unknown cause. So the zero of these shifts is unsure by about that much, and those from the blank were mostly more negative than the measured ones. This layer's mean shift is negative from the blank and positive from the stack with no layer, so the calculation doesn't show which way it moves a threshold.", "threshold_shift_of_all_cells_V": {"mean": -0.116, "standard_error": 0.074, "cells": 128, "mean_from_the_stack_with_no_layer": 0.149}, "r2SCAN": {"vacuum_step_hafnia_less_silica_eV": -1.38, "slab_gap_eV": 4.073, "highest_filled_state_shares": {"Si": 0.0, "O": 0.96, "Hf": 0.03, "Ta": 0.0, "Dy": 0.01}, "lowest_empty_state_shares": {"Si": 0.0, "O": 0.36, "Hf": 0.15, "Ta": 0.49, "Dy": 0.01}, "threshold_shift_V": -0.925, "largest_force_left_eV_per_angstrom": 0.368, "dopants": {"Dy": {"effective_coordination_number": 5.06, "oxygen_bond_angstrom": 2.247, "share_of_its_oxygens_on_Si": 0.4, "share_of_its_oxygens_on_Hf": 0.5}, "Ta": {"effective_coordination_number": 4.83, "oxygen_bond_angstrom": 1.928, "share_of_its_oxygens_on_Si": 0.2, "share_of_its_oxygens_on_Hf": 0.6}}, "Si_O_Si_bridges": 42, "oxygens_on_one_Si": 12, "O_O_bonds": 0}, "structure_from_the_learned_potentials": {"cell_angstrom": [10.5, 10.5, 29.0], "elements": "Si O Si Si Si O O Si O O Si O O O O O Si O Si O O O O Si O Si Si O O O O Si O O O Si Si Si O O O Si Si Si Si O Si O O O O O O Si O O Si O O O O O O O O O Si O O Si O O Hf Hf O O O O Hf O Hf O O O O O O O Hf O O O O Hf Hf O O O Hf Hf O O Hf Hf O O O Hf O O O O O O O Hf Hf O Hf O O O O O O O O Hf O Hf O Hf Hf O O Hf O Hf O Hf O Hf Hf O O O O O O O O O Ta O O O Ta Dy Dy Dy Ta O O O O Dy Ta O", "tags": "000101000001100001110101011000110100001110110110101011000011010011101011212221211122111211212222122122212211221122212211112211121211211221221111111111111111111111111111", "positions_angstrom": [[4.517, 4.554, 5.994], [3.075, 4.313, 6.687], [4.161, 9.939, 6.011], [7.417, 9.384, 12.435], [8.043, 7.101, 6.076], [3.967, 0.536, 10.134], [4.951, 3.144, 5.337], [3.866, 0.668, 8.492], [1.1, 3.578, 8.354], [8.564, 9.489, 8.442], [5.426, 1.963, 6.354], [9.899, 0.542, 10.39], [10.195, 2.183, 12.585], [9.339, 2.092, 8.082], [1.422, 2.11, 6.246], [8.844, 5.83, 5.48], [1.598, 0.598, 6.827], [1.976, 8.096, 11.4], [3.17, 1.135, 11.456], [7.731, 9.655, 10.878], [9.036, 8.365, 6.138], [5.272, 4.642, 11.924], [6.899, 2.22, 6.92], [9.53, 0.138, 14.545], [2.257, 0.732, 8.306], [4.949, 5.866, 10.874], [9.065, 9.716, 9.974], [7.51, 6.721, 7.574], [4.508, 1.939, 7.708], [8.569, 0.456, 6.185], [10.082, 7.689, 12.756], [0.359, 7.658, 11.343], [5.689, 4.797, 7.1], [7.598, 2.733, 12.763], [2.621, 10.382, 5.791], [6.006, 6.187, 7.873], [9.541, 4.578, 6.195], [8.461, 1.982, 6.701], [3.231, 4.021, 13.657], [5.766, 5.901, 9.457], [10.034, 8.438, 10.231], [9.264, 9.726, 6.975], [4.588, 3.536, 12.938], [8.74, 6.891, 13.276], [1.624, 3.633, 6.801], [1.697, 1.633, 11.026], [0.082, 1.855, 11.076], [5.227, 0.574, 5.539], [5.036, 7.29, 11.585], [0.638, 4.596, 5.936], [3.334, 5.684, 10.536], [5.017, 7.252, 7.152], [8.741, 6.916, 14.868], [2.234, 10.371, 14.317], [9.304, 4.631, 7.829], [4.519, 5.859, 5.003], [5.155, 7.275, 5.526], [0.322, 10.137, 7.02], [6.003, 10.009, 12.912], [6.609, 5.808, 16.568], [6.736, 7.377, 5.142], [0.416, 1.621, 18.229], [4.384, 8.617, 5.104], [4.37, 9.854, 7.65], [0.762, 6.083, 11.063], [9.999, 3.196, 10.298], [2.311, 6.427, 11.518], [8.979, 3.137, 5.679], [9.039, 9.808, 15.844], [10.008, 3.449, 8.714], [4.16, 2.272, 11.986], [2.649, 6.398, 13.115], [3.691, 2.94, 22.477], [1.836, 5.689, 20.008], [8.934, 1.529, 21.992], [3.693, 1.568, 23.952], [1.944, 4.058, 22.175], [3.645, 8.595, 20.301], [0.192, 2.943, 22.472], [8.766, 9.6, 19.04], [5.413, 8.827, 19.368], [7.246, 2.726, 20.286], [5.439, 1.529, 21.991], [3.689, 6.827, 23.922], [1.208, 9.122, 17.48], [10.294, 5.541, 20.07], [1.087, 6.443, 15.564], [1.946, 9.314, 22.163], [5.55, 5.645, 20.139], [7.023, 8.143, 20.352], [7.191, 4.388, 23.996], [9.184, 4.217, 17.78], [3.688, 4.385, 23.997], [0.194, 8.198, 22.443], [5.439, 5.536, 23.561], [8.94, 4.055, 22.18], [5.42, 2.998, 14.199], [3.697, 9.624, 23.981], [8.944, 0.273, 23.569], [8.948, 7.435, 19.709], [5.439, 4.056, 22.185], [0.193, 4.388, 23.99], [7.194, 8.194, 22.448], [4.168, 0.375, 16.968], [0.19, 6.828, 23.915], [5.437, 6.783, 21.969], [2.901, 0.394, 18.732], [8.951, 4.164, 19.724], [5.448, 9.312, 22.166], [1.943, 6.787, 21.965], [3.678, 5.309, 20.582], [6.081, 0.396, 16.177], [7.188, 1.57, 23.953], [0.195, 9.625, 23.981], [0.193, 1.569, 23.942], [8.57, 5.772, 16.438], [3.695, 8.195, 22.445], [7.188, 6.828, 23.924], [9.452, 0.897, 19.632], [4.066, 8.832, 17.352], [0.715, 0.139, 20.181], [5.791, 0.331, 19.008], [8.935, 6.784, 21.966], [7.198, 9.625, 23.987], [7.627, 5.618, 19.948], [8.935, 4.136, 15.183], [2.958, 0.063, 12.787], [1.943, 5.536, 23.554], [7.516, 7.813, 12.744], [7.188, 2.942, 22.478], [2.047, 3.898, 18.936], [2.186, 7.727, 16.548], [8.941, 5.536, 23.556], [10.433, 2.769, 20.394], [6.593, 8.549, 17.586], [5.446, 0.274, 23.57], [1.947, 1.531, 21.99], [7.75, 10.206, 17.269], [8.944, 9.313, 22.164], [1.947, 0.274, 23.567], [2.616, 8.846, 14.742], [1.846, 1.879, 19.665], [1.816, 9.113, 19.339], [4.541, 2.209, 17.713], [0.463, 4.468, 13.472], [0.626, 0.062, 14.264], [2.983, 0.795, 15.426], [9.143, 7.013, 17.85], [0.285, 8.083, 20.326], [5.463, 4.048, 18.902], [9.072, 1.667, 14.905], [8.372, 1.472, 17.994], [1.834, 5.037, 14.443], [8.599, 5.383, 12.68], [2.122, 6.961, 18.554], [5.405, 7.925, 14.92], [5.473, 2.221, 19.511], [4.272, 8.444, 13.11], [3.525, 4.165, 17.352], [10.212, 2.744, 16.558], [5.417, 7.258, 16.6], [8.541, 10.24, 13.305], [1.767, 3.815, 15.994], [3.755, 6.206, 16.395], [3.82, 2.446, 20.363], [6.666, 1.343, 14.142], [9.063, 3.627, 13.334], [5.125, 6.875, 18.718]]}, "structure_after_r2SCAN": {"cell_angstrom": [10.5, 10.5, 29.0], "elements": "Si O Si Si Si O O Si O O Si O O O O O Si O Si O O O O Si O Si Si O O O O Si O O O Si Si Si O O O Si Si Si Si O Si O O O O O O Si O O Si O O O O O O O O O Si O O Si O O Hf Hf O O O O Hf O Hf O O O O O O O Hf O O O O Hf Hf O O O Hf Hf O O Hf Hf O O O Hf O O O O O O O Hf Hf O Hf O O O O O O O O Hf O Hf O Hf Hf O O Hf O Hf O Hf O Hf Hf O O O O O O O O O Ta O O O Ta Dy Dy Dy Ta O O O O Dy Ta O", "tags": "000101000001100001110101011000110100001110110110101011000011010011101011212221211122111211212222122122212211221122212211112211121211211221221111111111111111111111111111", "positions_angstrom": [[4.517, 4.554, 5.994], [3.075, 4.313, 6.687], [4.161, 9.939, 6.011], [7.422, 9.362, 12.223], [8.043, 7.101, 6.076], [4.021, 0.656, 10.134], [4.951, 3.144, 5.337], [3.866, 0.668, 8.492], [1.1, 3.578, 8.354], [8.564, 9.489, 8.442], [5.426, 1.963, 6.354], [10.074, 0.58, 10.277], [10.222, 2.081, 12.551], [9.339, 2.092, 8.082], [1.422, 2.11, 6.246], [8.844, 5.83, 5.48], [1.598, 0.598, 6.827], [2.119, 8.06, 11.2], [3.208, 1.272, 11.428], [7.808, 9.824, 10.742], [9.036, 8.365, 6.138], [5.278, 4.708, 11.96], [6.899, 2.22, 6.92], [9.506, -0.16, 14.449], [2.257, 0.732, 8.306], [4.996, 5.825, 10.791], [9.168, 9.796, 9.897], [7.51, 6.721, 7.574], [4.508, 1.939, 7.708], [8.569, 0.456, 6.185], [10.17, 7.66, 12.456], [0.493, 7.679, 11.073], [5.689, 4.797, 7.1], [7.666, 2.694, 12.393], [2.621, 10.382, 5.791], [6.006, 6.187, 7.873], [9.541, 4.578, 6.195], [8.461, 1.982, 6.701], [3.5, 4.148, 14.048], [5.898, 5.825, 9.443], [10.186, 8.546, 10.032], [9.264, 9.726, 6.975], [4.693, 3.634, 13.051], [8.779, 6.866, 12.832], [1.624, 3.633, 6.801], [1.788, 1.862, 10.944], [0.171, 1.876, 11.035], [5.227, 0.574, 5.539], [4.981, 7.304, 11.364], [0.638, 4.596, 5.936], [3.433, 5.567, 10.294], [5.017, 7.252, 7.152], [8.755, 6.754, 14.408], [2.199, 10.364, 14.135], [9.304, 4.631, 7.829], [4.519, 5.859, 5.003], [5.155, 7.275, 5.526], [0.322, 10.137, 7.02], [6.014, 9.997, 12.69], [6.685, 5.783, 16.179], [6.736, 7.377, 5.142], [0.515, 1.561, 17.812], [4.384, 8.617, 5.104], [4.37, 9.854, 7.65], [0.856, 6.133, 10.648], [9.982, 3.232, 10.326], [2.39, 6.369, 11.202], [8.979, 3.137, 5.679], [9.144, 9.339, 15.64], [10.008, 3.449, 8.714], [4.131, 2.377, 12.134], [2.677, 6.224, 12.794], [3.794, 2.952, 22.03], [1.975, 5.559, 19.53], [9.037, 1.541, 21.544], [3.796, 1.579, 23.504], [2.047, 4.07, 21.728], [3.754, 8.598, 19.896], [0.295, 2.955, 22.025], [8.864, 9.58, 18.616], [5.542, 8.82, 19.016], [7.3, 2.796, 19.869], [5.542, 1.541, 21.544], [3.792, 6.839, 23.475], [1.314, 9.137, 17.123], [10.409, 5.527, 19.6], [1.062, 6.418, 15.247], [2.049, 9.326, 21.716], [5.63, 5.563, 19.706], [7.174, 8.171, 19.934], [7.294, 4.4, 23.548], [9.227, 4.162, 17.323], [3.791, 4.397, 23.55], [0.298, 8.21, 21.996], [5.542, 5.548, 23.114], [9.043, 4.067, 21.733], [5.682, 3.067, 14.172], [3.8, 9.636, 23.534], [9.047, 0.285, 23.122], [9.047, 7.416, 19.27], [5.542, 4.067, 21.738], [0.296, 4.4, 23.543], [7.297, 8.206, 22.0], [4.266, 0.291, 16.642], [0.294, 6.839, 23.468], [5.54, 6.794, 21.522], [3.009, 0.371, 18.371], [9.045, 4.158, 19.288], [5.552, 9.324, 21.719], [2.047, 6.799, 21.518], [3.778, 5.257, 20.233], [6.128, 0.318, 15.794], [7.292, 1.582, 23.505], [0.299, 9.637, 23.534], [0.296, 1.581, 23.495], [8.633, 5.698, 16.033], [3.798, 8.207, 21.998], [7.292, 6.84, 23.476], [9.552, 0.845, 19.276], [4.108, 8.771, 16.977], [0.826, 0.154, 19.807], [5.85, 0.318, 18.58], [9.038, 6.796, 21.519], [7.301, 9.636, 23.539], [7.717, 5.603, 19.53], [8.975, 3.993, 14.652], [2.889, 0.104, 12.604], [2.046, 5.548, 23.107], [7.535, 7.772, 12.334], [7.292, 2.953, 22.031], [2.238, 3.872, 18.375], [2.24, 7.683, 16.259], [9.044, 5.547, 23.109], [10.547, 2.786, 19.946], [6.654, 8.561, 17.197], [5.549, 0.285, 23.123], [2.05, 1.543, 21.542], [7.843, 10.214, 16.872], [9.047, 9.324, 21.717], [2.05, 0.285, 23.12], [2.59, 8.823, 14.446], [1.947, 1.88, 19.214], [1.916, 9.105, 18.996], [4.638, 2.159, 17.272], [0.548, 4.479, 12.919], [0.592, 0.065, 14.16], [3.004, 0.803, 15.176], [9.196, 6.945, 17.411], [0.332, 8.122, 19.906], [5.518, 4.043, 18.397], [8.807, 1.216, 15.003], [8.438, 1.477, 17.702], [1.74, 5.047, 14.126], [8.644, 5.435, 12.087], [2.187, 6.99, 18.232], [5.382, 7.867, 14.57], [5.552, 2.239, 19.06], [4.246, 8.516, 12.846], [3.607, 3.972, 16.569], [10.153, 2.588, 16.177], [5.479, 7.222, 16.268], [8.583, 10.075, 13.142], [1.542, 3.743, 15.573], [3.803, 6.174, 16.14], [3.917, 2.463, 19.926], [6.793, 1.32, 13.886], [9.105, 3.714, 12.806], [5.244, 6.882, 18.368]]}, "notes_on_the_results": {"known_limit": "Where our DFT code holds a lanthanide's 4f shell in the core, it uses pslibrary's PAW files with an added f projector. That projector was set by agreement with VASP, so a repeat in VASP isn't wholly independent. "}, "run_times": ["melt and quench of 2 cells with the learned potential PET-MAD, 64 runs (168 atoms): 2,017 to 6,355 s each on 4 vCPUs (AMD EPYC, Intel Xeon).", "r²SCAN relaxation in our DFT code, 128 runs (168 atoms): 111 to 1,017 s each on 16 vCPUs (AMD EPYC, Intel Xeon).", "HSE06 single point in our DFT code, 4 runs (168 atoms): 610 to 1,222 s each on 16 vCPUs (AMD EPYC, Intel Xeon)."]}